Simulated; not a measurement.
{"formula": "BaGd2CuO5", "space_group": "Pnma", "property": "a calculation that gave no result", "of": "the electronic and static permittivities, Born charges and optical vibrations at Γ", "method": {"name": "the dielectric response, starting from the crystal as relaxed in r²SCANh", "program": "our DFT code", "in_general": "Perturbation theory gives the electronic permittivity and, except in most magnets, the Born charges. Where it can't take the ground state's functional, another stands in. Harmonic vibrations give the ions' part. Against measurements, r²SCAN's electronic permittivity was typically 5% off (HSE06's 2%), at worst 31% high or 66% low, and the top frequency 3%. Across 120 crystals, r²SCAN's static permittivity was typically 4% off below 20, and 21% above. Our DFT code gives the electrons' response and force constants. A repeat uses VASP. Our own scripts take slopes where runs give only forces or Berry phases, impose symmetry and sum rules, find the modes, and apply Gonze and Lee's formulas."}, "notes": ["Its times may leave out other runs that it had begun."], "structure": {"cell": {"a": 12.272, "b": 5.71, "c": 7.227}, "sites": [["Ba", "4c", 0.0944, 0.25, 0.0685], ["Gd", "4c", 0.2117, 0.25, 0.6139], ["Gd", "4c", 0.4258, 0.25, 0.895], ["Cu", "4c", 0.3396, 0.25, 0.2839], ["O", "4c", 0.401, 0.25, 0.5775], ["O", "8d", 0.0675, 0.5099, 0.667], ["O", "8d", 0.228, 0.0073, 0.3516]], "relaxed_in": "r²SCANh", "starting_structure": "a calculated one from the Materials Project"}, "notes_on_the_results": {"notes": ["The electrons settled in another magnetic state."]}, "run_times": {"this_calculation": ["Our DFT code, r²SCAN single point (36 atoms, 16 k-points, spin-polarised): 71 s on 4 vCPUs (Intel Xeon).", "Our DFT code, r²SCAN single point (36 atoms, 105 k-points, spin-polarised): 60 s on 16 vCPUs (AMD EPYC).", "Our DFT code, r²SCAN relaxation (36 atoms, 16 k-points, spin-polarised, 5 steps): 36 s on 16 vCPUs (AMD EPYC).", "Our DFT code, r²SCAN single point with band energies, 3 runs (36 atoms, 105 k-points, spin-polarised): from 2.7 min (bands at 60 k-points) to 4.8 min (bands at 31 k-points) on 16 vCPUs, summing to 10 min.", "Our DFT code, r²SCAN single point with Berry-phase polarisation, 6 runs (36 atoms, 60 k-points, spin-polarised): 4.7 to 7.5 min each on 16 vCPUs (AMD EPYC), summing to 33 min.", "Together these used 12 vCPU-hours."]}}